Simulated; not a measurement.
{"formula": "Hf4VFe5", "space_group": "P4/mmm", "property": "plasma frequency and Fermi velocity", "method": {"name": "r²SCAN", "program": "The DFT code and BoltzTraP2 26.3.1", "known_error": "In our tests on 28 metals, its plasma frequencies missed the measured ones by 13% in the median and were mostly too high, most of all in the magnets Fe and FeSn, at 1.7 and 2.6 times the measured."}, "notes": ["BoltzTraP2 interpolated the bands from 891 irreducible k-points. The sums over the Fermi surface are at 300 K, without spin–orbit coupling. The plasma frequency is Drude's, unscreened. All electrons are taken to have one mean free path λ, which isn't calculated. Correlations that make electrons heavier are left out.", "These are the figures of the magnetic order that is given, and can change much with that order.", "The remaining notes are on the crystal's structure and ground state.", "r²SCAN puts the magnetic metals Cr, Fe and Co too low in energy beside many of their compounds, so one that has been made can seem unstable, most of all where that element is among its competing phases.", "r²SCAN can give a metal moments that are too large, or that the real one lacks, and can choose the wrong order."], "structure": {"cell": {"a": 3.103, "c": 15.683}, "sites": [["Hf", "2g", 0, 0, 0.1985], ["Hf", "2g", 0, 0, 0.3994], ["V", "1a", 0, 0, 0], ["Fe", "1d", 0.5, 0.5, 0.5], ["Fe", "2h", 0.5, 0.5, 0.0883], ["Fe", "2h", 0.5, 0.5, 0.2987]], "relaxed_in": "r²SCAN", "starting_structure": "a guess, made by putting other elements into a known structure and scaling its cell"}, "values": {"plasma_frequency_eV": 3.57, "rms_fermi_velocity_1e5_m_per_s": 3.83, "resistivity_times_mean_free_path_1e-16_ohm_m2": 16.8, "lowest_plasma_frequency_eV": 2.34, "highest_plasma_frequency_eV": 4.04, "resistivity_times_mean_free_path_along_best_axis_1e-16_ohm_m2": 13.0, "resistivity_times_mean_free_path_along_worst_axis_1e-16_ohm_m2": 39.7, "spin_polarisation_of_current_percent": 28}, "ground_state": {"method": "r²SCAN", "program": "dft", "energy_above_hull_meV_per_atom": 110, "magnetic_order": "ferrimagnetic"}, "notes_on_the_results": {"notes": ["The plasma frequency is 4.04 eV in the ab plane and 2.34 along c, with a root mean square of 3.57.", "The resistivity times λ is 13.0 × 10⁻¹⁶ Ω m² in the ab plane and 39.7 along c, with a harmonic mean of 16.8.", "The mean plasma frequency is 2.85 eV for the majority spin and 2.15 eV for the minority spin, which add in squares. In these sums the two spins have 0.29 and 0.21 states per eV and atom, with root-mean-square velocities of 4.01 and 3.56 × 10⁵ m/s. With one relaxation time, the current's spin polarisation is 28%, in favour of the majority spin."]}, "run_times": {"this_property": ["r²SCAN single point with band energies, 8 runs (10 atoms, 576 k-points, spin-polarised): from 27 s (bands at 320 k-points) to 75 s (bands at 446 k-points) on 16 vCPUs, summing to 7.2 min.", "BoltzTraP2, band interpolation and Boltzmann transport, 4 runs (10 atoms, 17 bands): from 4 s (63 irreducible k-points) to 11 s (891 irreducible k-points) on 4 vCPUs (AMD EPYC), summing to 29 s.", "Together these used 1.9 vCPU-hours."]}}